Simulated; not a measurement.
{"formula": "BaNi2Sn2O7", "space_group": "I4/mmm", "property": "lattice thermal conductivity", "of": {"temperature_K": 300}, "method": {"name": "the phonons' Boltzmann equation with three-phonon, four-phonon and isotope scattering but none by spins, and wave-like tunnelling between branches, on forces from r²SCAN+U", "program": "The DFT code, phono3py 4.13 and FourPhonon 1.3, with our own scripts for the force constants", "known_error": "In our test of r²SCAN near 300 K on 44 crystals that are bonded in three dimensions, it lay typically 13% above single crystals' measured values and 50% above polycrystals', and one in ten was off by a factor of 2. None of those was a metal or a magnet, or held hydrogen."}, "notes": ["The crystal is taken as perfectly ordered, and any mixing of its elements on one kind of site, as in a solid solution, would usually lower the conductivity, and greatly if their masses differ widely.", "The conductivity is a mean over directions, for the perfect lattice as it is at 0 K, whether or not that survives to this temperature.", "The force constants were fitted to the forces in 40 randomly displaced supercells, with Born charges found by perturbation theory with PBEsol+U, on the crystal as relaxed in that, with a U of 6.2 eV on Ni.", "The strongest bonds set the cubic forces' share, which says little of a loosely held atom.", "The carriers' medians are weighted by the heat that each mode carries, and that of the free path needn't be the product of the other two. These medians follow whichever modes still carry the heat, so more scattering can raise them.", "Branches are counted from the lowest at each wavevector.", "The phonons' mesh has 726 wavevectors, and a listed mode's share of the heat is that of all its equivalent wavevectors together. The modes nearest Γ also stand for the longer waves that the mesh misses, so their shares, and those of the lowest frequencies, depend on the mesh.", "Tunnelling between branches is in the conductivity, and is left out of the shares of the heat and of the medians.", "The heat capacity and the diffusivity too are the vibrations' alone.", "Wavevectors q are in the reciprocal axes of the conventional cell.", "The values leave out spin–orbit coupling.", "The remaining notes are on the crystal's structure and ground state.", "In our tests on oxides of divalent Mn or Ni, the gap in r²SCAN with a U was mostly too narrow, by up to 1.8 eV.", "r²SCAN+U can choose the wrong magnetic order, or give one to a crystal that really has none."], "values": {"conductivity_W_per_m_K": 6.1, "conductivity_by_axis_W_per_m_K": {"a": 7.1, "b": 7.1, "c": 4.1}, "isotopically_pure_conductivity_W_per_m_K": 6.2, "conductivity_in_100_nm_grains_W_per_m_K": 4.6, "conductivity_by_axis_within_one_100_nm_grain_W_per_m_K": {"a": 5.4, "b": 5.4, "c": 2.9}, "frequency_below_which_heat_is_carried_in_100_nm_grains_cm-1": {"50%": 128, "90%": 278}, "percent_of_heat_by_the_lowest_three_branches_in_100_nm_grains": 38, "lattice_thermal_diffusivity_mm2_per_s": 2.2, "isochoric_heat_capacity_MJ_per_m3_K": 2.73, "heat_carriers": {"median_free_path_nm": 16, "median_speed_km_per_s": 2.9, "median_lifetime_ps": 6.8, "percent_of_heat_capacity_that_carries_half_the_heat": 1.7}, "frequency_below_which_heat_is_carried_cm-1": {"50%": 89, "90%": 249}, "percent_of_heat_by_frequency_cm-1": {"0 to 50": 26, "50 to 100": 27, "100 to 150": 17, "150 to 200": 15, "200 to 250": 6, "250 to 300": 4, "300 to 350": 2, "over 350": 4}, "percent_of_heat_by_branch": {"1": 14, "2": 20, "3": 17, "4": 6, "5": 4, "6": 7, "7 to 36": 31}, "modes_that_carry_the_most_heat": [{"branch": 2, "at": "q = (1/11, 0, 0)", "equivalent_wavevectors": 4, "frequency_cm-1": 26, "speed_km_per_s": 3.5, "lifetime_ps": 92, "percent_of_heat": 5.8}, {"branch": 3, "at": "q = (1/11, 0, 1/3)", "equivalent_wavevectors": 8, "frequency_cm-1": 61, "speed_km_per_s": 5.7, "lifetime_ps": 18, "percent_of_heat": 5.0}, {"branch": 3, "at": "q = (1/11, 0, 0)", "equivalent_wavevectors": 4, "frequency_cm-1": 49, "speed_km_per_s": 6.3, "lifetime_ps": 18, "percent_of_heat": 3.9}, {"branch": 1, "at": "q = (1/11, 0, 1/3)", "equivalent_wavevectors": 8, "frequency_cm-1": 34, "speed_km_per_s": 3.4, "lifetime_ps": 24, "percent_of_heat": 2.4}, {"branch": 3, "at": "q = (1/11, 1/11, 1/3)", "equivalent_wavevectors": 8, "frequency_cm-1": 75, "speed_km_per_s": 5.1, "lifetime_ps": 11, "percent_of_heat": 2.2}, {"branch": 3, "at": "q = (1/11, 1/11, 0)", "equivalent_wavevectors": 4, "frequency_cm-1": 66, "speed_km_per_s": 5.9, "lifetime_ps": 12, "percent_of_heat": 1.9}, {"branch": 1, "at": "q = (1/11, 0, 0)", "equivalent_wavevectors": 4, "frequency_cm-1": 25, "speed_km_per_s": 3.4, "lifetime_ps": 30, "percent_of_heat": 1.9}, {"branch": 2, "at": "q = (1/11, 0, 1/3)", "equivalent_wavevectors": 8, "frequency_cm-1": 36, "speed_km_per_s": 3.5, "lifetime_ps": 17, "percent_of_heat": 1.8}], "heat_capacity_weighted_anharmonic_linewidth_percent_of_frequency": 2.0, "cubic_forces_at_classical_thermal_displacements_percent_of_harmonic": 14, "four_phonon_percent_of_heat_carrying_phonons_scattering": 10, "tunnelling_percent_of_conductivity": 7}, "structure": {"cell": {"a": 4.152, "c": 16.966}, "sites": [["Ba", "2a", 0, 0, 0], ["Ni", "4d", 0, 0.5, 0.25], ["Sn", "4e", 0, 0, 0.3809], ["O", "2b", 0, 0, 0.5], ["O", "4e", 0, 0, 0.2607], ["O", "8g", 0, 0.5, 0.1235]], "relaxed_in": "r²SCAN+U (U = 2.4 eV on Ni)", "starting_structure": "a calculated one from the Alexandria database"}, "ground_state": {"method": "r²SCAN+U", "program": "dft", "energy_above_hull_meV_per_atom": 49, "magnetic_order": "antiferromagnetic"}, "notes_on_the_results": {"notes": ["The forces are those of the antiferromagnetic state that was calculated, at 0 K. Its spins then have less symmetry than the crystal, so the fit averages the force constants over their domains, and misses the harmonic forces by 1.0%. Heat that the spins carry is left out, and so is their scattering of phonons. That scattering would lower the lattice's part, above all where the spins are disordered. In our test at 300 K, MnF₂, MnO and MnTe, and NiO and Fe₂O₃ with a U, came out at 0.7 to 1.4 times their measured conductivities, but Cr₂O₃ at 3.4 times.", "The conductivity would be 11% higher without four-phonon scattering, and unchanged in the relaxation-time approximation.", "Our own correction for the longest sound waves, which phono3py's mesh samples poorly, gives 12% of the conductivity.", "The grains' walls are taken to scatter every phonon. The conductivity in grains includes 0.41 W/(m K) of tunnelling, which was calculated again with the walls' scattering added to the modes' widths. The values by axis within one grain include tunnelling.", "Tunnelling isn't calculated again for the mean values without four-phonon scattering and with one isotope of each element, but is held at 0.40 W/(m K).", "By the fitted force constants, the lowest optical mode at Γ is 107 cm⁻¹, moving the atoms mostly perpendicular to c, with 72% of its kinetic energy on Ba and 19% on Ni; and the lowest mode of the waves that double the cell, at the zone-boundary point q = (0, 0, 1), is 59 cm⁻¹, moving the atoms mostly perpendicular to c, with 50% of its kinetic energy on Ba and 40% on Sn. A mode can be low because its atoms are heavy, so these shares needn't show which atom is held most loosely.", "A separate calculation of its harmonic spectrum, by frozen waves, found no imaginary mode at its own wavevectors."]}, "run_times": {"this_property": ["Drawing of randomly displaced supercells: 2 s on 4 vCPUs (AMD EPYC).", "r²SCAN+U single point, 44 runs (spin-polarised): from 10 s (72 atoms, 4 k-points) to 69 s (120 atoms, 6 k-points) on 16 vCPUs, summing to 23 min.", "PBEsol+U single point (24 atoms, 36 k-points, spin-polarised): 16 s on 4 vCPUs (AMD EPYC).", "PBEsol+U single point (24 atoms, 160 k-points, spin-polarised): 17 s on 16 vCPUs (AMD EPYC).", "PBEsol+U relaxation (24 atoms, 36 k-points, spin-polarised, 4 steps): 12 s on 16 vCPUs (Intel Xeon).", "PBEsol+U single point with band energies, 2 runs (24 atoms, 160 k-points, spin-polarised): 11 s (bands at 4 k-points) and 26 s (bands at 63 k-points) on 16 vCPUs (AMD EPYC).", "PBEsol+U DFPT permittivity and Born charges with their ground state (24 atoms, 72 k-points, further k-points of its own for the field's response, spin-polarised): 86 s on 16 vCPUs (AMD EPYC).", "phono3py and FourPhonon, phonon Boltzmann transport with three-phonon scattering and randomly sampled four-phonon processes, after a fit of force constants to given forces (12 atoms, 726 three-phonon q-points): 3.9 min on 16 vCPUs (AMD EPYC).", "Together these used 7.8 vCPU-hours."]}}